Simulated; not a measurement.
{"formula": "Tl4AgNp3O12", "space_group": "Im-3m", "property": "magnetic ground state among collinear orders", "method": {"name": "r²SCAN+U (U = 1 eV on Np)", "program": "dft", "known_error": "Our tests don't give its error for the magnetic order of a compound of Np or Pu, and it can choose the wrong order, or give one to a crystal that really has none."}, "notes": ["The moments are spins alone, and a site's is that within a sphere whose radius is about 0.4 of its atom's shortest bond.", "The values with spin–orbit coupling rest on a further run, with no atom moved and the spins started along c. All the others leave it out. A small change in an actinide's spin doesn't show that the coupling matters little.", "The moments on neptunium are the spins alone, without the orbital moment, which opposes the spin and is usually as large or larger. The real moments on neptunium, and their order, may be quite different, or they may vanish."], "caution": "Some of these results are doubtful; see the notes after them.", "structure": {"cell": {"a": 8.611}, "sites": [["Tl", "8c", 0.25, 0.25, 0.25], ["Ag", "2a", 0, 0, 0], ["Np", "6b", 0, 0.5, 0.5], ["O", "12d", 0.25, 0, 0.5], ["O", "12e", 0.2782, 0, 0]], "relaxed_in": "r²SCAN+U (U = 1 eV on Np)", "starting_structure": "a calculated one from the Alexandria database"}, "values": {"magnetic_order": "antiferromagnetic", "kind_of_order_is_decided_in_this_method": true, "net_moment_μB_per_formula_unit": 0.0, "site_moments_μB": {"Ag": [0.24, -0.24], "Np": [1.04, -1.04]}, "with_spin_orbit": {"sizes_of_spin_moments_μB": {"Ag": 0.2, "Np": 0.97}}, "without_it_on_the_same_k_points": {"sizes_of_spin_moments_μB": {"Ag": 0.24, "Np": 1.04}}, "list_of_orders": [{"order": "the ground state's order (spins opposed in all of the Np–Np pairs at 4.31 Å)", "energy_meV_per_magnetic_atom": -15.6}, {"order": "parallel spins", "energy_meV_per_magnetic_atom": 0}, {"order": "spins opposed in 2/3 of the Np–Np pairs at 4.31 Å", "energy_meV_per_magnetic_atom": 8.4}, {"order": "spins opposed in 1/3 of the Np–Np pairs at 4.31 Å", "energy_meV_per_magnetic_atom": 17.0}]}, "ground_state": {"method": "r²SCAN+U", "program": "dft", "energy_above_hull_meV_per_atom": 48}, "notes_on_the_results": {"notes": ["By their coarse meshes of k-points, the list's energies can be several meV off.", "Spins are opposed in all of the Np–Np pairs at 4.31 Å and in none at 6.09 Å. The spins form alternating (111) layers, 2.5 Å apart. The pairs that O bridges at over 140° are Ag–O–Np at 4.31 Å (180°), all parallel; and Np–O–Np at 4.31 Å (180°), all opposed.", "This is the lowest state found from five collinear starts. The list's distances and energies, per Np, are from rougher runs with fewer k-points, on the structure relaxed from parallel spins. With the full k-points, and relaxed only where that promised a gain, this state lies 15.8 meV per Np below parallel spins. Relaxing this order promised next to no gain, so its structure is the one to which the parallel start relaxed. The list leaves out the state without moments, which lies at +560.", "The electrons with a U may settle in several states, and this is the lowest that a search found in this cell.", "The ground state's Fermi level lies about 0.2 eV below a gap of about 1.7 eV, with 2 holes between them for every 40 atoms. A functional without exact exchange, or a high symmetry, can spread out a carrier that the real crystal traps.", "The crystal comes out as a metal with its U, which suits insulators: a U favours moments, and an order of charges or orbitals that would open a gap can be missed."]}}